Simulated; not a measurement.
{"formula": "GdPuBr6", "space_group": "C2", "property": "magnetic ordering temperature, exchange couplings and magnons", "method": {"name": "r²SCAN+rVV10 fit to collinear orders' energies, with a classical Monte Carlo", "program": "The DFT code and UppASD 6.0.2", "known_error": "Our tests had too few crystals with such spins to give its error."}, "notes": ["These values belong to the calculated collinear order, which may well not be the real one, and another order would have others.", "The couplings are from the energies of collinear orders, with the relaxed crystal held. 27 runs were made, in cells of up to 32 atoms. The k-meshes have 12 to 36 points.", "The Curie–Weiss temperature is much rougher than an ordering temperature, and can have the wrong sign where couplings compete.", "The model leaves out the spins' dipolar energy, which matters where they order at a few kelvin.", "The remaining notes are on the crystal's structure and ground state.", "A partly filled 5f shell has several states in r²SCAN, and a calculation can end in one that is up to 0.1 eV per atom above the lowest, with another gap and another ranking of the magnetic orders.", "r²SCAN puts the filled 5f levels of plutonium too high and the empty ones too low, so the real gap may be much wider than r²SCAN's, as it was by 1.5 to 2 eV in our tests of three dioxides.", "With spin–orbit coupling a gap in r²SCAN+rVV10 is usually too narrow, so it needn't be nearer the real one than the gap without.", "r²SCAN+rVV10 can choose the wrong magnetic order, or give one to a crystal that really has none."], "caution": "Some of these results are doubtful; see the notes after them.", "values": {"curie_temperature_K": null}, "structure": {"cell": {"a": 7.292, "b": 12.52, "c": 6.753, "beta": 111.08}, "sites": [["Gd", "2a", 0, 0, 0], ["Pu", "2a", 0, 0.6673, 0], ["Br", "4c", 0.2346, 0.8355, 0.2556], ["Br", "4c", 0.24, 0.005, 0.7519], ["Br", "4c", 0.2476, 0.6583, 0.7491]], "relaxed_in": "r²SCAN+rVV10", "starting_structure": "a calculated one from the Open Quantum Materials Database"}, "ground_state": {"method": "r²SCAN+rVV10", "program": "dft", "energy_above_hull_meV_per_atom": 40, "magnetic_order": "ferrimagnetic", "kind_of_order_is_decided_in_this_method": false}, "notes_on_the_results": {"notes": ["The fit is too poor for any of the figures below to be given as a value. Such a misfit comes from couplings of more than two spins, from orbitals that are filled differently in different orders, or from longer couplings than could be fitted.", "They are fitted to E = −Σ J e·e over pairs of unit vectors, so a positive J favours parallel spins. There are 7 couplings, out to 7.2 Å, which take in those of longer bonds. Of the couplings, 3 are too small to tell from none, and taken as none. The fit misses the energies by 5.7 meV per spin, where those energies span 58 meV per spin. The spins are Gd 7.0 and Pu 5.0 μB, by the orders' net moments. Spin–orbit coupling is left out, and the functional describes the f moments of Pu badly, so what follows may be far from the truth.", "The chief couplings in meV, each with the first atom's number of such neighbours: Gd–Gd −23.8 (2 at 6.75 Å), +9.8 (4 at 7.24 Å); Pu–Pu +23.3 (2 at 6.75 Å), −9.1 (4 at 7.24 Å).", "All of one atom's couplings add up to: Gd −8.18, Pu +10.4 meV.", "Cooled in UppASD, the model ends in a spiral or canted state, 42 meV per spin below this order. That gain is 98.7% of the cooled state's energy. In that state the Gd–Gd pairs at 6.75 Å that are parallel in this order have a mean cosine of −1.00, and the Pu–Pu pairs at 7.24 Å that are parallel in this order have a mean cosine of −1.00.", "In a classical Monte Carlo (UppASD) the cooled state orders at 228 K, against 336 K in mean field. That state isn't the collinear order that was calculated. The Curie–Weiss temperature is −7.4 K for these classical spins.", "With the same couplings, quantum spins that all had one S would have mean-field and Curie–Weiss temperatures (S + 1)/S times as large as these classical ones. But the model's moments differ in size, and if the real spins do too, no such factor holds.", "The remaining notes are on the crystal's structure and ground state.", "The ground state's moments on plutonium are the spins alone, without the orbital moments that spin–orbit coupling brings. The real moments on plutonium, and their order, may be quite different, or they may vanish.", "The magnetic order is undecided, since the lowest states are too close to rank with confidence."]}, "run_times": {"this_property": ["r²SCAN+rVV10 single point, 2 runs (8 atoms, 36 k-points, spin-polarised): 2.6 to 2.9 min each on 4 vCPUs (Intel Xeon).", "r²SCAN+rVV10 single point, 25 runs (spin-polarised): from 75 s (16 atoms, 24 k-points) to 9.6 min (32 atoms, 12 k-points) on 16 vCPUs, summing to 94 min.", "UppASD, classical Heisenberg Monte Carlo temperature scan with the model's ground state (2 spins and 6 couplings per cell, supercells of some thousands of spins): 23 s on 16 vCPUs (AMD EPYC).", "Together these used 25 vCPU-hours."]}}